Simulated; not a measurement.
{"formula": "Pd2SbO6", "space_group": "P4_2/mnm", "property": "Mössbauer parameters", "of": {"nucleus": "121Sb"}, "method": {"name": "r²SCAN", "program": "dft", "known_error": "In our tests its isomer shifts missed 16 measured ones by 0.5 mm/s on average, and its quadrupole couplings missed 83 measured ones of various elements, three of them Sb's, by 10% in the median."}, "notes": ["The parameters are for atoms at rest. Velocities are for the γ ray of 37.13 keV. The coupling is eQVzz, for the ground level's tabulated quadrupole moment Q of −543 mb (Stone, IAEA, INDC(NDS)-0833, 2021).", "The isomer shift is against InSb, from the density at the nucleus by a straight line that is fitted to the measured shifts of 16 sites. In our tests that line put InSb itself at +0.47 mm/s, and not at zero. How well it ranks similar crystals hasn't been tested.", "Spin–orbit coupling is left out, which can move the gradients at and beside Sb. In our tests it moved some heavy elements' by next to nothing, and Bi's in Bi₂Se₃ by over half."], "values": {"sites": {"Sb": {"isomer_shift_mm_per_s": 6.1, "quadrupole_coupling_mm_per_s": -2.22, "Vzz_1e21_V_per_m2": 5.07, "asymmetry": 0.78, "Vzz_axis": "at right angles to c"}}}, "structure": {"cell": {"a": 4.628, "c": 9.437}, "sites": [["Pd", "4e", 0, 0, 0.332], ["Sb", "2a", 0, 0, 0], ["O", "4f", 0.3072, 0.3072, 0], ["O", "8j", 0.3075, 0.3075, 0.335]], "relaxed_in": "r²SCAN", "starting_structure": "a calculated one from the Alexandria database"}, "ground_state": {"method": "r²SCAN", "program": "dft", "energy_above_hull_meV_per_atom": 0, "magnetic_order": "none"}, "notes_on_the_results": {"notes": ["By Löwdin's projections, Sb's valence shell holds 1.06 s and 1.74 p electrons, of which the p orbital along the axis of Vzz holds 0.57 electrons, and the two across it 0.58 each on average. These counts move charge from anions to cations, so they compare only between sites with like neighbours, and to about 0.03 electron. In our tests an imbalance of under 0.2 electron followed the gradient poorly. In a few test crystals an s electron was worth about −19 mm/s of shift, and a p electron +1."]}, "run_times": {"this_property": ["r²SCAN single point with electric field gradients (18 atoms, 968 k-points): 10 s on 16 vCPUs (AMD EPYC).", "r²SCAN single point with electric field gradients (18 atoms, 432 k-points): 19 s on 4 vCPUs (AMD EPYC).", "r²SCAN single point (18 atoms, 432 k-points): 28 s on 4 vCPUs (AMD EPYC).", "Together these used 5.8 vCPU-minutes."]}}